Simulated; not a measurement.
{"material": "amorphous SiO₂/largely crystalline HfO₂ with an oxide layer of 50% Hg and 50% La", "family": "dipole layers between amorphous silica and largely crystalline hafnia", "design": {"dopant": "La", "codopant": "Hg", "share": 50}, "added_cations_1e14_per_cm2": {"Hg": 3.63, "La": 3.63}, "method": "Learned potentials made this structure. NEP89 quenched the two films, and PET-MAD relaxed them, and then, with every mass set to 25 u, melted the middle of the stack at 5000 K, held it at 3200 K for 4.5 ps, cooled it to 1400 K in 9 ps and then to 100 K, and relaxed it. r²SCAN at 500 eV (PAW, Γ point, dipole correction) then relaxed it for up to 12 steps, towards 0.12 eV/Å. Atoms tagged 0 stayed where the potentials put them, and those tagged 2 moved as one body. The undoped stacks' and crystalline oxides' values were calculated beforehand in the DFT code, with the same PAW files. A threshold shift is the vacuum step of a blank, which is the same stack with a layer of HfO₂, less this stack's.", "check_against_measurements": "This method missed its check: for six elements, differences between mean shifts were 0.32 V off, where 0.25 was allowed and predicting no change gives 0.44. That supports a large change's direction, and not its size. The other quantities are unchecked. No measured shift was compared for Hg.", "limits": "There is no silicon channel, gate metal or fixed charge, and the layer was put at the interface by hand. The potentials have no explicit long-range electrostatics. PET-MAD's energies favour large dipoles more than r²SCAN's do, so it probably exaggerates differences between layers. The slab's free faces can set its gap. The melt's height is fixed by an assumed volume for each oxide, which the added thickness mostly repeats.", "note": "This is one small glass. Its step scatters from glass to glass by 0.6 to 1.2 V, depending on the layer, so only the mean of many is a prediction. A state's shares are as the DFT code divides it among the atoms, and another division would give other shares.", "zero_of_the_shifts": "The blank only adds HfO₂ to HfO₂, which should shift nothing, yet its vacuum step lies 0.26 ± 0.05 V from that of the stack with no layer, for an unknown cause. So the zero of these shifts is unsure by about that much, and those from the blank were mostly more negative than the measured ones.", "r2SCAN": {"vacuum_step_hafnia_less_silica_eV": 0.45, "slab_gap_eV": 1.646, "highest_filled_state_shares": {"Si": 0.0, "O": 0.95, "Hf": 0.04, "Hg": 0.0, "La": 0.0}, "lowest_empty_state_shares": {"Si": 0.02, "O": 0.49, "Hf": 0.02, "Hg": 0.46, "La": 0.01}, "threshold_shift_V": -0.846, "largest_force_left_eV_per_angstrom": 0.442, "dopants": {"Hg": {"effective_coordination_number": 3.38, "oxygen_bond_angstrom": 2.209, "share_of_its_oxygens_on_Si": 0.62, "share_of_its_oxygens_on_Hf": 0.46}, "La": {"effective_coordination_number": 5.62, "oxygen_bond_angstrom": 2.452, "share_of_its_oxygens_on_Si": 0.42, "share_of_its_oxygens_on_Hf": 0.74}}, "Si_O_Si_bridges": 41, "oxygens_on_one_Si": 14, "O_O_bonds": 0}, "structure_from_the_learned_potentials": {"cell_angstrom": [10.5, 10.5, 30.0], "elements": "Si O O Si Si Si Si O O Si Si O Si O O O O O O Si O O Si O O O O Si O Si O Si O O O O O O Si O O O Si O Si O Si Si O Si O Si Si O O Si O O O O O O O Si O Si O O O O O O O O O O Hf O O O O O O Hf Hf O Hf Hf Hf Hf O Hf O O Hf Hf Hf O O O O O O Hf Hf O O O O O O O Hf O O Hf O O O O O Hf O Hf O O O O O O O Hf O Hf O Hf Hf O O O Hf O Hf Hf Hg O Hg O Hg O O O La O O O O La O La Hg La", "tags": "111001111100101010001101100110101000101010111000011100101001101101110101111211211211111112111211211121221121112122111221211122121221121121112211111111111111111111", "positions_angstrom": [[10.042, 0.208, 13.686], [8.012, 3.764, 10.497], [3.325, 8.117, 11.579], [3.596, 3.694, 6.486], [5.059, 10.08, 8.306], [7.808, 3.081, 11.945], [0.255, 3.073, 12.692], [10.5, 1.771, 13.689], [1.133, 6.974, 12.636], [1.902, 7.39, 11.273], [6.963, 6.134, 8.073], [6.933, 4.547, 8.364], [10.184, 9.396, 10.724], [4.485, 0.013, 5.095], [3.755, 2.522, 12.459], [4.47, 0.942, 7.609], [2.647, 0.174, 11.46], [0.477, 1.61, 7.753], [4.698, 9.013, 7.158], [1.615, 8.083, 6.944], [0.268, 4.477, 11.338], [10.269, 5.851, 9.192], [4.222, 6.594, 6.438], [8.568, 6.355, 11.795], [9.088, 3.665, 12.831], [10.227, 4.294, 7.095], [6.672, 10.283, 8.472], [3.888, 9.636, 11.29], [4.468, 4.328, 10.718], [5.058, 1.201, 6.092], [6.33, 3.476, 12.489], [3.952, 9.093, 5.694], [10.149, 0.066, 9.611], [4.401, 7.62, 5.158], [2.312, 8.982, 5.735], [0.42, 6.954, 6.872], [2.093, 6.065, 10.339], [8.428, 6.353, 7.37], [4.352, 3.227, 9.51], [5.656, 6.439, 7.181], [0.977, 8.457, 10.482], [4.059, 3.789, 8.033], [2.72, 1.784, 11.411], [3.259, 2.124, 9.924], [7.205, 3.247, 9.218], [4.502, 2.638, 5.642], [7.608, 0.792, 7.573], [0.862, 3.185, 7.57], [8.03, 2.126, 8.445], [7.749, 7.425, 10.893], [10.19, 9.962, 12.239], [0.918, 4.996, 9.967], [9.959, 5.845, 7.611], [2.048, 3.235, 6.47], [8.842, 8.546, 10.414], [10.395, 0.1, 8.006], [7.002, 6.898, 9.52], [1.39, 3.783, 8.996], [3.802, 5.15, 5.837], [4.452, 9.719, 9.751], [1.219, 2.279, 11.637], [8.996, 0.065, 7.144], [8.833, 3.688, 17.79], [4.738, 3.864, 12.283], [0.916, 9.347, 7.745], [9.122, 6.754, 16.096], [5.807, 2.508, 9.56], [6.694, 8.168, 11.879], [6.688, 1.162, 6.257], [4.367, 4.915, 13.409], [2.917, 7.122, 7.353], [6.237, 10.273, 15.62], [3.758, 10.029, 20.944], [1.116, 8.035, 20.444], [3.563, 9.675, 15.565], [6.678, 0.065, 24.905], [4.505, 6.856, 17.331], [1.131, 0.507, 20.569], [8.608, 5.842, 23.265], [1.251, 3.498, 20.248], [5.78, 2.124, 17.551], [9.872, 3.801, 22.523], [4.49, 8.167, 19.269], [7.468, 2.24, 18.725], [10.081, 5.742, 12.903], [3.418, 6.883, 15.42], [10.284, 0.477, 18.818], [5.077, 6.514, 20.475], [0.147, 2.156, 21.529], [5.206, 5.642, 23.774], [6.986, 3.974, 19.549], [5.504, 2.104, 21.92], [0.62, 10.083, 14.758], [3.519, 9.233, 23.733], [5.648, 9.81, 20.183], [10.27, 5.761, 21.916], [7.545, 7.42, 22.558], [3.918, 2.354, 20.71], [8.725, 8.282, 15.778], [1.81, 4.404, 17.394], [6.59, 4.643, 24.748], [2.655, 7.619, 17.85], [0.31, 7.343, 23.028], [5.438, 9.684, 23.714], [2.596, 9.067, 19.329], [9.106, 7.336, 21.143], [7.352, 2.508, 22.815], [6.223, 5.833, 22.014], [3.785, 4.978, 20.066], [3.72, 7.301, 21.648], [1.93, 2.305, 22.649], [9.793, 5.544, 19.602], [2.682, 0.377, 22.477], [6.004, 7.712, 23.885], [5.885, 7.865, 16.407], [7.436, 9.252, 16.991], [0.704, 9.282, 18.099], [6.324, 0.097, 22.097], [4.564, 3.929, 22.751], [6.466, 8.175, 20.974], [3.452, 6.373, 24.276], [2.874, 3.929, 21.621], [7.907, 5.757, 16.484], [7.885, 5.457, 18.519], [8.487, 9.099, 23.176], [9.831, 0.633, 22.62], [9.386, 9.556, 20.028], [8.843, 2.229, 24.854], [8.118, 7.722, 18.391], [1.779, 5.468, 22.242], [4.399, 1.119, 23.301], [0.283, 3.777, 18.452], [9.393, 2.067, 19.885], [8.12, 0.758, 23.735], [8.515, 0.471, 17.722], [10.154, 9.128, 21.904], [8.245, 3.884, 23.95], [6.348, 1.351, 20.131], [10.313, 6.776, 17.239], [0.749, 1.93, 17.802], [2.402, 7.5, 23.032], [1.397, 9.432, 22.781], [10.008, 7.732, 19.14], [4.673, 0.438, 16.794], [7.148, 10.22, 11.937], [4.876, 10.012, 12.481], [1.837, 1.103, 15.566], [5.988, 10.006, 18.219], [7.603, 1.838, 14.92], [9.926, 6.253, 14.778], [3.327, 0.147, 18.27], [5.951, 6.145, 18.652], [5.058, 8.46, 14.285], [8.055, 1.518, 11.84], [4.602, 4.862, 16.76], [0.919, 4.178, 13.687], [8.532, 0.085, 14.21], [3.733, 3.201, 18.447], [3.516, 2.162, 16.101], [1.508, 8.177, 15.963], [6.319, 3.909, 15.721], [2.835, 4.577, 15.135]]}, "structure_after_r2SCAN": {"cell_angstrom": [10.5, 10.5, 30.0], "elements": "Si O O Si Si Si Si O O Si Si O Si O O O O O O Si O O Si O O O O Si O Si O Si O O O O O O Si O O O Si O Si O Si Si O Si O Si Si O O Si O O O O O O O Si O Si O O O O O O O O O O Hf O O O O O O Hf Hf O Hf Hf Hf Hf O Hf O O Hf Hf Hf O O O O O O Hf Hf O O O O O O O Hf O O Hf O O O O O Hf O Hf O O O O O O O Hf O Hf O Hf Hf O O O Hf O Hf Hf Hg O Hg O Hg O O O La O O O O La O La Hg La", "tags": "111001111100101010001101100110101000101010111000011100101001101101110101111211211211111112111211211121221121112122111221211122121221121121112211111111111111111111", "positions_angstrom": [[9.888, -0.023, 13.696], [7.793, 3.7, 10.582], [3.181, 8.045, 11.594], [3.596, 3.694, 6.486], [5.059, 10.08, 8.306], [7.762, 2.682, 11.845], [0.119, 2.762, 12.785], [10.543, 1.479, 13.81], [0.977, 6.871, 12.663], [1.75, 7.32, 11.296], [6.963, 6.134, 8.073], [6.933, 4.547, 8.364], [10.032, 9.318, 10.709], [4.485, 0.013, 5.095], [3.56, 2.37, 12.509], [4.47, 0.942, 7.609], [2.547, 0.076, 11.37], [0.477, 1.61, 7.753], [4.698, 9.013, 7.158], [1.615, 8.083, 6.944], [0.144, 4.383, 11.244], [10.252, 5.86, 9.185], [4.222, 6.594, 6.438], [8.453, 6.238, 11.74], [9.002, 3.259, 12.778], [10.227, 4.294, 7.095], [6.672, 10.283, 8.472], [3.789, 9.542, 11.25], [4.523, 4.143, 10.856], [5.058, 1.201, 6.092], [6.28, 2.828, 12.548], [3.952, 9.093, 5.694], [10.096, -0.013, 9.599], [4.401, 7.62, 5.158], [2.312, 8.982, 5.735], [0.42, 6.954, 6.872], [2.044, 5.996, 10.397], [8.428, 6.353, 7.37], [4.311, 3.176, 9.512], [5.656, 6.439, 7.181], [0.805, 8.334, 10.476], [4.059, 3.789, 8.033], [2.566, 1.682, 11.368], [3.179, 2.11, 9.935], [7.148, 3.222, 9.192], [4.502, 2.638, 5.642], [7.608, 0.792, 7.573], [0.862, 3.185, 7.57], [8.03, 2.126, 8.445], [7.592, 7.345, 10.932], [10.123, 9.821, 12.24], [0.863, 4.964, 9.954], [9.959, 5.845, 7.611], [2.048, 3.235, 6.47], [8.648, 8.523, 10.488], [10.395, 0.1, 8.006], [6.912, 6.877, 9.514], [1.39, 3.783, 8.996], [3.802, 5.15, 5.837], [4.43, 9.666, 9.744], [1.048, 2.126, 11.612], [8.996, 0.065, 7.144], [8.381, 3.239, 17.648], [4.782, 3.495, 12.354], [0.916, 9.347, 7.745], [8.692, 6.319, 15.915], [5.751, 2.441, 9.463], [6.494, 7.937, 11.952], [6.688, 1.162, 6.257], [4.629, 4.47, 13.626], [2.917, 7.122, 7.353], [5.856, 9.672, 15.411], [3.219, 9.538, 20.747], [0.637, 7.538, 20.275], [3.176, 9.113, 15.351], [6.146, -0.408, 24.731], [4.017, 6.355, 17.199], [0.632, 0.056, 20.402], [8.076, 5.368, 23.091], [0.748, 3.005, 20.066], [5.954, 1.812, 16.828], [9.34, 3.328, 22.35], [4.014, 7.706, 19.059], [7.122, 1.767, 18.648], [9.963, 5.544, 12.747], [3.047, 6.283, 15.281], [9.827, -0.058, 18.738], [4.573, 6.057, 20.321], [-0.374, 1.696, 21.416], [4.673, 5.169, 23.6], [6.514, 3.481, 19.411], [4.96, 1.64, 21.782], [0.193, 9.665, 14.84], [2.986, 8.76, 23.559], [5.096, 9.365, 20.008], [9.731, 5.284, 21.774], [7.012, 6.947, 22.385], [3.343, 1.841, 20.599], [8.196, 7.817, 15.589], [1.419, 3.831, 17.232], [6.058, 4.17, 24.574], [2.154, 7.096, 17.674], [-0.222, 6.869, 22.855], [4.906, 9.211, 23.54], [2.096, 8.56, 19.14], [8.585, 6.847, 20.969], [6.82, 2.035, 22.641], [5.703, 5.354, 21.83], [3.311, 4.467, 19.916], [3.184, 6.816, 21.454], [1.398, 1.832, 22.476], [9.321, 5.051, 19.445], [2.15, -0.097, 22.303], [5.471, 7.239, 23.711], [5.439, 7.32, 16.276], [6.947, 8.663, 16.949], [0.236, 8.799, 17.955], [5.791, -0.376, 21.923], [4.032, 3.455, 22.577], [5.925, 7.729, 20.806], [2.919, 5.9, 24.103], [2.342, 3.47, 21.48], [7.491, 5.263, 16.282], [7.414, 4.962, 18.389], [7.954, 8.626, 23.002], [9.298, 0.16, 22.446], [8.886, 9.045, 19.884], [8.31, 1.756, 24.68], [7.645, 7.194, 18.234], [1.246, 4.994, 22.068], [3.866, 0.646, 23.127], [-0.154, 3.376, 18.297], [8.858, 1.555, 19.766], [7.588, 0.284, 23.561], [8.053, -0.09, 17.621], [9.617, 8.641, 21.783], [7.712, 3.411, 23.776], [5.704, 0.946, 19.851], [9.826, 6.297, 17.1], [0.154, 1.476, 17.67], [1.869, 7.027, 22.858], [0.864, 8.958, 22.607], [9.557, 7.239, 19.01], [4.199, -0.153, 16.492], [6.869, 10.143, 11.929], [4.754, 9.864, 12.479], [1.322, 0.666, 15.971], [5.478, 9.607, 18.013], [7.309, 1.111, 15.383], [9.556, 5.868, 14.638], [2.85, -0.359, 18.02], [5.51, 5.686, 18.524], [4.811, 7.95, 14.073], [8.096, 1.193, 11.386], [4.14, 4.322, 16.806], [0.76, 3.975, 13.63], [8.291, 0.089, 13.954], [3.299, 2.666, 18.393], [3.283, 1.644, 16.025], [1.113, 7.626, 15.714], [5.941, 3.856, 15.497], [2.608, 3.947, 15.064]]}, "run_times": ["melt and quench of 2 cells with the learned potential PET-MAD, 64 runs (162 atoms): 2,483 to 5,645 s each on 4 vCPUs (AMD EPYC, Intel Xeon).", "r²SCAN relaxation, 117 runs (162 atoms): 129 to 1,489 s each on 16 vCPUs (AMD EPYC, Intel Xeon).", "HSE06 single point, 3 runs (162 atoms): 426 to 849 s each on 16 vCPUs (AMD EPYC, Intel Xeon)."]}